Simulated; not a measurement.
{"formula": "TlCr2Cl6", "space_group": "P2_1/m", "property": "orbital make-up of the electronic states", "method": {"name": "r²SCAN+U+rVV10 (U = 1 eV on Cr), with Löwdin's projections of the states", "program": "our DFT code", "known_error": "In our tests on eleven compounds of Cr to Ni, VASP's U, which acts on other orbitals than our DFT code's, gave the d states 1 to 9 points more of the valence edge, in one made the lowest empty state another band's, and moved the d states' centre up by up to 0.4 eV and the anion's p down by up to 0.6 in the five where those were compared, while another choice of orbitals often changes a share by 10 to 60% of itself."}, "notes": ["Our DFT code projects the states on free atoms' orbitals, made orthogonal by Löwdin's method, and our own script averages over energy, so counts and shares are approximate.", "A shell's centre is the mean energy of the middle 80% of its filled states, over all its element's atoms, and its marks are the means around their 10% and 90% points. Its count includes its share of the bonds, so a formally empty shell has one too.", "Energies are from the Fermi level, and states are counted down to −17 eV. A shell may have gaps between its marks, so its centre is a mean and needn't be a level. Weight in a distant band can pull a mark far out, and the centre too.", "The U lowers the filled states of the shell that it acts on and raises the empty ones, so these figures depend on its size.", "Densities of states are of both spins, and are converged to about 5%, except beside narrow peaks and in dips. Those at the Fermi level are averaged over about 0.1 eV, so beside a steep edge they take in its tail.", "The rest of the states lies in shells that aren't named, such as most elements' outer s, or in no orbital, as between the atoms. Most metals' empty p shells aren't projected on, so their neighbours' counts and shares take in part of that weight.", "These states are calculated without spin–orbit coupling, which would split Tl 6p.", "The remaining notes are on the crystal's structure and ground state.", "r²SCAN+U+rVV10 can choose the wrong magnetic order, or give one to a crystal that really has none."], "caution": "The crystal's structure or ground state is in some doubt; see the notes after the results.", "structure": {"cell": {"a": 6.292, "b": 10.887, "c": 6.975, "beta": 90.19}, "sites": [["Tl", "2e", 0.2123, 0.25, 0.49], ["Cr", "4f", 0.2612, 0.5853, 0.9843], ["Cl", "2e", 0.6151, 0.25, 0.2304], ["Cl", "2e", 0.8762, 0.25, 0.8318], ["Cl", "4f", 0.063, 0.0588, 0.1993], ["Cl", "4f", 0.4309, 0.0722, 0.808]], "relaxed_in": "r²SCAN+U+rVV10 (U = 1 eV on Cr)", "starting_structure": "a calculated one from the Alexandria database"}, "values": {"filled_shells": {"Tl 6s": {"electrons_per_atom": 2.0, "centre_eV": -4.78, "lower_mark_eV": -6.7, "upper_mark_eV": -2.4}, "Tl 6p": {"electrons_per_atom": 0.7, "centre_eV": null, "lower_mark_eV": null, "upper_mark_eV": -2.6}, "Cr 3d": {"electrons_per_atom": 4.5, "centre_eV": -3.44, "lower_mark_eV": -6.1, "upper_mark_eV": -1.4}, "Cl 3p": {"electrons_per_atom": 5.5, "centre_eV": -4.31, "lower_mark_eV": -5.9, "upper_mark_eV": -2.8}}, "states_at_the_fermi_level_per_eV_per_atom": 0.29, "mean_states_per_eV_per_atom_in_ranges_from_the_fermi_level": {"−1.5 to 0 eV": 0.074, "−0.3 to 0 eV": 0.37, "0 to 0.3 eV": 0.37, "0 to 1.5 eV": 0.22}, "shares_at_the_fermi_level_percent": {"Cr 3d": 62, "Cl 3p": 29, "Tl 6p": 2, "Tl 6s": 1, "the rest": 6}, "states_at_the_fermi_level_per_eV_per_atom_of_its_element": {"Tl 6s": 0.02, "Tl 6p": 0.057, "Cr 3d": 0.82, "Cl 3p": 0.13}}, "ground_state": {"method": "r²SCAN+U+rVV10", "program": "our DFT code", "energy_above_hull_meV_per_atom": 54, "magnetic_order": "ferromagnetic", "kind_of_order_is_decided_in_this_method": false}, "notes_on_the_results": {"notes": ["Part of Tl 6p lies far down, among the s bands, which pull its lower mark down to −16.5 eV, and can pull its centre too, which comes out at −6.62 eV, so neither is given as a value.", "Within 1.5 eV of the Fermi level the density of states, per eV and atom and averaged over about 0.1 eV, is highest (0.90) at +0.85 eV. It stays above half of that from +0.73 to +0.93 eV. Unaveraged, it is under 0.002, as in a gap or a very light band, from about −1.58 to −0.23 eV.", "The remaining notes are on the crystal's structure and ground state.", "The crystal's relaxation began in space group P-31m with 9 atoms in the primitive cell, and didn't keep that symmetry.", "The magnetic order is undecided, since an order that lay near or below parallel spins in rougher runs has no final run on this structure.", "The electrons with a U may settle in several states, and this is the lowest that a search found in this cell.", "The ground state's Fermi level lies about 0.2 eV above a gap of about 1.4 eV, with 2 electrons between them for every 18 atoms, and about 0.2 eV below a gap of about 0.5 eV, with 2 holes between them for every 18 atoms.", "The crystal comes out as a metal with its U, which suits insulators: a U favours moments, and an order of charges or orbitals that would open a gap can be missed."]}, "run_times": {"this_property": ["Our DFT code, r²SCAN+U+rVV10 single point with density of states (36 atoms, 4×4×4 k-mesh, 294-point k-mesh for the density of states, spin-polarised): 10 min on 16 vCPUs (AMD EPYC)."]}}